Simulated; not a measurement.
{"formula": "Li2UNbO6", "space_group": "P2_1/c", "property": "magnetic ground state among collinear orders", "method": {"name": "r²SCAN+U (U = 1 eV on uranium)", "program": "dft", "known_error": "On oxides and halides of Ce and uranium we have tested it on only two measured magnets, which are too few to give its error."}, "notes": ["The moments are spins alone, and a site's is that within a sphere whose radius is about 0.4 of its atom's shortest bond.", "The values with spin–orbit coupling rest on a further run, with no atom moved and the spins started along c. All the others leave it out. A small change in an actinide's spin doesn't show that the coupling matters little.", "The moments on uranium are the spins alone, without the orbital moment, which opposes the spin and is usually as large or larger. The real moments on uranium, and their order, may be quite different, or they may vanish.", "In our tests on UO₂, CeO₂ and CeF₃, the gap in r²SCAN+U was about 1 to 3 eV too narrow (against the measured gaps in Chen and Kaltsoyannis, J. Phys. Chem. C 126, 11426, 2022; Lukens et al., Chemical Science, 2023; and Itoh et al., Journal of Luminescence, 2009).", "With spin–orbit coupling a gap in r²SCAN+U is usually too narrow, so it needn't be nearer the real one than the gap without."], "caution": "Some of these results are doubtful; see the notes after them.", "structure": {"cell": {"a": 5.311, "b": 5.639, "c": 9.45, "beta": 124.18}, "sites": [["Li", "4e", 0.2487, 0.0199, 0.7463], ["U", "2a", 0, 0, 0], ["Nb", "2d", 0.5, 0, 0.5], ["O", "4e", 0.1264, 0.6765, 0.937], ["O", "4e", 0.2679, 0.1972, 0.9345], ["O", "4e", 0.3892, 0.5373, 0.7613]], "relaxed_in": "r²SCAN+U (U = 1 eV on uranium)", "starting_structure": "a calculated one from the Alexandria database"}, "values": {"magnetic_order": "antiferromagnetic", "kind_of_order_is_decided_in_this_method": true, "net_moment_μB_per_formula_unit": 0.0, "site_moments_μB": {"U": [0.9, -0.9]}, "with_spin_orbit": {"sizes_of_spin_moments_μB": {"U": 0.84}}, "without_it_on_the_same_k_points": {"sizes_of_spin_moments_μB": {"U": 0.9}}, "list_of_orders": [{"order": "the ground state's order (spins opposed in all of the U–U pairs at 5.31 Å, half at 5.50 Å and none at 5.64 Å)", "energy_meV_per_magnetic_atom": -0.5}, {"order": "spins opposed in none of the U–U pairs at 5.31 Å, half at 5.50 Å and all at 5.64 Å", "energy_meV_per_magnetic_atom": -0.4}, {"order": "spins opposed in none of the U–U pairs at 5.31 Å, half at 5.50 Å and none at 5.64 Å", "energy_meV_per_magnetic_atom": -0.1}, {"order": "parallel spins", "energy_meV_per_magnetic_atom": 0}]}, "ground_state": {"method": "r²SCAN+U", "program": "dft", "energy_above_hull_meV_per_atom": 42}, "notes_on_the_results": {"notes": ["By their coarse meshes of k-points, the list's energies can be several meV off.", "The lowest orders that were compared lie within 1 meV per magnetic atom of each other, so in this method the crystal would order only below about 10 K, if at all, unless other pairs of spins couple more strongly.", "Spins are opposed in all of the U–U pairs at 5.31 Å and in half at 5.50 Å. The spins form alternating (1 0 −2) layers, 4.4 Å apart.", "This is the lowest state found from nine collinear starts. The list's distances and energies, per U, are from rougher runs with fewer k-points, on the structure relaxed from parallel spins. With the full k-points, and relaxed only where that promised a gain, this state lies 0.6 meV per U below parallel spins. Relaxing this order promised next to no gain, so its structure is the one to which the parallel start relaxed. The list leaves out further states, from +0.1 up.", "The electrons with a U may settle in several states, and this is the lowest that a search found in this cell.", "The ground state's band edges weren't searched for again with spin–orbit coupling, so its gap with that may be too wide."]}}